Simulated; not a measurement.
{"formula": "NaAlTeS", "space_group": "Cc", "property": "spin–orbit splittings at the band edges", "method": {"name": "r²SCAN with spin–orbit coupling", "program": "dft", "known_error": "In our tests on 11 semiconductors with no atom heavier than tellurium, r²SCAN's split-off energies were typically 5% under the measured ones (in Carrier and Wei, arXiv:cond-mat/0403409), while its gaps are usually too narrow, and its spin splittings have had only one test against measurement (Sakano et al., arXiv:1205.3005)."}, "notes": ["The bands, and so the gap, were made self-consistent with spin–orbit coupling, with no atom moved.", "Coordinates of k are in the reciprocal axes of the conventional cell.", "The remaining notes are on the crystal's structure and ground state.", "The gap in r²SCAN+rVV10 is typically 20 to 30% too narrow, by our tests."], "values": {"r²SCAN_gap_without_the_coupling_eV": 3.4, "r²SCAN_gap_with_the_coupling_eV": 3.32, "valence_top_at": "near k = (0.38, 0.57, −0.35)", "conduction_bottom_at": "Γ", "valence_spin_splitting_meV": 130, "valence_spin_splitting_coefficient_α_eV_Å": 0.53, "conduction_spin_splitting_meV": 0, "conduction_spin_splitting_coefficient_α_eV_Å": 0.15}, "structure": {"cell": {"a": 9.289, "b": 9.809, "c": 6.311, "beta": 131.45}, "sites": [["Na", "4a", 0, 0.1434, 0], ["Al", "4a", 0.0272, 0.3913, 0.4533], ["Te", "4a", 0.1652, 0.152, 0.6925], ["S", "4a", 0.1122, 0.4122, 0.1933]], "relaxed_in": "r²SCAN+rVV10", "starting_structure": "a calculated one from the Open Quantum Materials Database"}, "ground_state": {"method": "r²SCAN+rVV10", "program": "dft", "energy_above_hull_meV_per_atom": 14, "magnetic_order": "none"}, "notes_on_the_results": {"notes": ["Without the coupling, neither edge is a threefold level that lies clear of the other bands, so no split-off energy is given.", "Spins at the valence edge: the band's two branches lie 131 meV apart. The edge lies 0.161 Å⁻¹ from the zone-boundary point k = (0.5, 0.5, −0.5), where time reversal makes them meet, and 53 meV higher than the band there. Near that point they part by 2αk, with a linear coefficient α of 0.53 eV Å roughly along [1 0 3], 0.20 roughly along [3 1 1], and 0.06 at right angles to both. The spins keep mostly to one axis, roughly along [0 1 −1]. Their component along it makes up 91% of their squared length, with each direction of k weighted by its splitting squared. The points that are equivalent to it, or nearly, have other axes, and over them all the share is 64%. Rashba's pattern makes up 48% of the spins' squared length, with the same weights.", "Spins at the conduction edge: the band's two branches lie within 1 meV of each other. Near Γ they part by 2αk, with a linear coefficient α of 0.15 eV Å roughly along [1 0 2], 0.09 along [0 1 0], and next to nothing at right angles to both. The spins circle round the point at right angles to k, in Rashba's pattern. Their component along any one axis makes up at most 74% of their squared length, with each direction of k weighted by its splitting squared. Rashba's pattern makes up 94% of the spins' squared length, with the same weights."]}, "run_times": {"this_property": ["r²SCAN single point, 2 runs (8 atoms): 11 s (48 k-points) and 21 s (180 k-points) on 4 vCPUs (Intel Xeon).", "r²SCAN single point with band energies, 2 runs (8 atoms, 48 k-points): 16 s (bands at 25 k-points) and 32 s (bands at 96 k-points) on 4 vCPUs (Intel Xeon).", "r²SCAN+SOC single point with band energies (8 atoms, 48 k-points, with a search for the band edges over many further k-points): 28 s on 16 vCPUs (Intel Xeon).", "Together these used 13 vCPU-minutes."]}}